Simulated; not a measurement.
{"formula": "SrAu5", "space_group": "P6/mmm", "property": "surface energy and work function", "of": {"face": "(1 0 -1 0)", "terminations": ["half a plane of Au, with 2 Au at 0.82 Å beneath it as cut", "half a plane of Au, with SrAu at 1.63 Å beneath it as cut"]}, "method": {"name": "r²SCAN on a slab", "program": "dft", "known_error": "In our r²SCAN tests, work functions were 0.2 eV too low on average and up to 0.7 (37 faces of 16 crystals), and five elements' mean surface energies within 21% of measurement; compounds' are untested."}, "notes": ["The surface stress is rough: in our test on one face of a metal, it went from 0.8 to 1.9 N/m with the mesh and the thickness.", "The cut leaves half of one plane on each side, and a face that ends in a whole plane can have very different values.", "The cut breaks 24.9 Au–Au (2.82 to 3.27 Å) and 24.9 Sr–Au (3.27 to 3.65 Å) bonds per nm², for the two new faces together.", "The slab's two sides differ, so its energy and stress are their means, and any pair of numbers is in the order of the terminations.", "The slab is bare and stoichiometric. A learned potential (PET-OMat) chose its cut and starting positions, from which r²SCAN relaxed it, with its middle held. A reconstruction may have been missed, and no other thickness was tried.", "The values leave out spin–orbit coupling."], "caution": "The crystal's structure or ground state is in some doubt; see the notes after the results.", "structure": {"cell": {"a": 5.661, "c": 4.607}, "sites": [["Sr", "1a", 0, 0, 0], ["Au", "2c", "1/3", "2/3", 0], ["Au", "3g", 0.5, 0, 0.5]], "relaxed_in": "r²SCAN", "starting_structure": "a measured one from the Crystallography Open Database", "slab": {"atoms": 36, "thickness_A": 14.7, "surface_cell": {"a": 5.66, "b": 9.21, "gamma": 90.0}}}, "values": {"mean_surface_energy_J_per_m2": 0.87, "work_function_eV": [4.85, 3.86], "mean_tensile_surface_stress_averaged_over_directions_N_per_m": 1.3, "outer_atoms_move_out_from_slab_middle_A": [{"Au": -0.31}, {"Au": -0.36}]}, "ground_state": {"method": "r²SCAN", "program": "dft", "energy_above_hull_meV_per_atom": 0, "magnetic_order": "none"}, "notes_on_the_results": {"notes": ["Another cut of this face gives 0.88 J/m², as the mean of its two sides.", "Another cut of this face gives 0.92 J/m².", "The remaining notes are on the crystal's structure and ground state.", "Learned potentials relaxed some other structures of this formula and put them higher, and DFT didn't calculate them, so one may still be lower."]}, "run_times": {"this_property": ["The learned potential PET-OMat, first guess at the structure, which DFT may not use (6 atoms): 12 s on 4 vCPUs (AMD EPYC).", "The learned potential PET-OMat, screening and relaxations of candidate slabs, 4 runs (at most 112 atoms): from 32 s (1 face) to 2.3 min (12 faces) on 16 vCPUs, summing to 4.4 min.", "r²SCAN relaxation in a fixed cell, 6 runs (cell with vacuum): from 16 s (18 atoms, 49 k-points, 4 steps) to 2.6 min (60 atoms, 15 k-points, 5 steps) on 16 vCPUs (AMD EPYC), summing to 6.9 min.", "r²SCAN single point, 7 runs: from 28 s (18 atoms, 120 k-points, cell with vacuum) to 2.6 min (60 atoms, 32 k-points, cell with vacuum) on 16 vCPUs (AMD EPYC), summing to 10 min.", "r²SCAN single point, 4 runs: from 14 s (6 atoms, 1,500 k-points) to 57 s (6 atoms, 1,728 k-points) on 4 vCPUs (AMD EPYC), summing to 2.8 min.", "Together these used 5.9 vCPU-hours.", "These runs were for 6 cuts of its faces together."]}}